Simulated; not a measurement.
{"formula": "AgInTeS4", "space_group": "Imma", "property": "refractive index and optical absorption", "method": {"name": "r²SCAN by independent particles, moved to HSE06's gap, without excitons, local fields, phonons or spin–orbit coupling", "program": "dft", "known_error": "In our tests on 54 crystals with direct gaps over 1.2 eV, it missed the refractive index measured below the gap by 3% on average, while Abbe numbers were about a quarter too high, and absorption near the edge was often only half the measured."}, "notes": ["If p, d or f levels of Te form a band edge, spin–orbit coupling mixes them, which can brighten a weak or forbidden transition, though not one that parity forbids, and can shrink the spread between polarisations.", "The onsets share the error of HSE06's gap. In our tests on 80 compounds of Cu or Ag, HSE06 missed the measured gap by 0.35 eV on average, and was usually too narrow.", "Coordinates of k are in the reciprocal axes of the conventional cell.", "The remaining notes are on the crystal's structure and ground state.", "r²SCAN puts Cu's and Ag's filled d levels too high, so such a compound's gap is typically 0.6 to 1.1 eV too narrow, and can close."], "caution": "Some of these results are doubtful; see the notes after them.", "structure": {"cell": {"a": 7.687, "b": 7.766, "c": 11.108}, "sites": [["Ag", "4e", 0, 0.25, 0.6361], ["In", "4c", 0.25, 0.25, 0.25], ["Te", "4a", 0, 0, 0], ["S", "8h", 0, 0.0213, 0.2416], ["S", "8i", 0.2429, 0.25, 0.0088]], "relaxed_in": "r²SCAN", "starting_structure": "a calculated one from the Alexandria database"}, "values": {"refractive_index_at_long_wavelengths": 3.24, "electronic_permittivity": 10.5, "refractive_index_at_589_nm": 3.94, "refractive_index_at_589_nm_by_polarisation": {"along a": 3.67, "along b": 4.25, "along c": 3.89}, "birefringence_at_long_wavelengths": 0.124, "birefringence_at_589_nm": 0.585, "abbe_number": null, "onset_of_direct_absorption_at_1_per_μm_eV": 1.53, "onset_above_band_gap_eV": 0.31, "onset_of_direct_absorption_at_10_per_μm_eV": 2.2, "direct_absorption_at_589_nm_per_μm": 6.4, "efficiency_of_an_ideal_solar_cell_0.5_μm_thick_by_direct_absorption_percent": 23.3}, "ground_state": {"method": "r²SCAN", "program": "dft", "energy_above_hull_meV_per_atom": 35, "magnetic_order": "none"}, "notes_on_the_results": {"notes": ["Every transition is moved up by 0.39 eV, which makes the least direct gap 1.49 eV, as in HSE06. The band gap in HSE06 is 1.22 eV, and without phonons nothing is absorbed between the two.", "The transition across r²SCAN's least direct gap, at the zone-boundary point k = (0.5, 0, 0.5), is weak: its Kane energy 2|p|²/m is 0.61 eV, as a mean over polarisations (0.48 along a, 0.00 along b and 1.4 along c). The first transition at that point whose mean Kane energy is 1 eV or more lies 0.40 eV higher.", "Some polarisation reaches 1 per μm at 1.50 eV, and at 1.64 eV all of them do, a spread of 0.14 eV. By axis, it is first reached at 1.54 eV along a, 1.64 eV along b and 1.50 eV along c.", "Up to 8 eV, the mean ε₂, smoothed, has a peak of 17 at 3.2 eV.", "Light of 589 nm lies above the direct gap, so the index there is the real part of a complex one, which we haven't tested and which can change fast with the wavelength. The mean index rises by 0.5261 from 656 to 486 nm, for an Abbe number of 5.6, which doesn't count, since the crystal absorbs at or near those wavelengths.", "Sunlight (AM1.5G) offers 38.9 mA/cm² above the band gap of 1.22 eV, of which a film 500 nm thick on a mirror, with no reflection at its front, absorbs 27.6 by direct transitions. With only the radiative loss of a perfect absorber with that gap, a film's efficiency would be 23.3%.", "Spin–orbit coupling, which is left out, narrows the least direct gap by 0.06 eV, and may move the onsets by as much."]}, "run_times": {"this_property": ["HSE06 single point with band energies (14 atoms, 48 k-points, bands at 4 k-points): 53 s on 16 vCPUs (AMD EPYC).", "HSE06 single point (14 atoms, 48 k-points): 1.7 min on 16 vCPUs (AMD EPYC).", "r²SCAN single point with independent-particle optics, 2 runs (14 atoms, 5×5×5 k-mesh): 26 s (1 k-point for the optics, 21 empty bands) and 11 min (62 empty bands) on 4 vCPUs (AMD EPYC).", "Together these used 86 vCPU-minutes."]}}